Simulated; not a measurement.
{"formula": "SrAl4Se7", "space_group": "Pmn2_1", "property": "Bader charges", "method": {"name": "r²SCAN+rVV10, with Bader's analysis of the density", "program": "our DFT code", "known_error": "In our tests on over 100 crystals, our DFT code's and VASP's mean charges of an element differed by 0.01 e in the median, and by about 0.3 e at most, in perchlorates, where our DFT code's match a calculation with all the electrons."}, "notes": ["Sites are numbered by element in the order of the structure's list, and are given only where an element's atoms differ by 0.05 e or more.", "A Bader charge is not an oxidation state: in a salt it's usually smaller, and in an alloy it also counts how the atoms share the space.", "Our own script averages the atoms' charges, and gives any maximum of the density on a bond between two like atoms of a non-metal or metalloid to those atoms.", "The remaining notes are on the crystal's structure and ground state.", "The gap in r²SCAN+rVV10 is typically 20 to 30% too narrow, by our tests."], "structure": {"cell": {"a": 15.519, "b": 6.508, "c": 6.223}, "sites": [["Sr", "2a", 0, 0.1107, 0], ["Al", "4b", 0.1204, 0.6606, 0.3004], ["Al", "4b", 0.249, 0.1765, 0.3142], ["Se", "2a", 0, 0.847, 0.432], ["Se", "4b", 0.1141, 0.3128, 0.4097], ["Se", "4b", 0.1154, 0.6981, 0.9207], ["Se", "4b", 0.2457, 0.182, 0.9219]], "relaxed_in": "r²SCAN+rVV10", "starting_structure": "a calculated one from the Alexandria database"}, "values": {"mean_charges_e": {"Sr": 1.61, "Al": 2.23, "Se": -1.5}, "charges_of_unlike_sites_e": {"Se1": -1.47, "Se2": -1.48, "Se3": -1.49, "Se4": -1.55}, "mean_basin_volumes_Å3": {"Sr": 23.6, "Al": 6.1, "Se": 38.0}}, "ground_state": {"method": "r²SCAN+rVV10", "program": "our DFT code", "energy_above_hull_meV_per_atom": 49, "magnetic_order": "none"}, "run_times": {"this_property": ["Our DFT code, r²SCAN+rVV10 single point with Bader charges (24 atoms, 60 k-points): 30 s on 16 vCPUs (AMD EPYC)."]}}